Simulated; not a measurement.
{"formula": "MgCd2ZnO4", "space_group": "Imma", "property": "point defect", "of": {"defect": "Al on Mg's site"}, "method": {"name": "HSE06 supercell at one k-point, with the atoms held where r²SCAN left them after a search in PBEsol, and corrected for its size", "program": "VASP 6.6.1, with our DFT code for the band gap and the permittivities, and pydefect 0.10.1 for the correction", "known_error": "Twenty donors' levels were 0.13 eV from measured ones on average, but the eight deeper than 0.1 eV were 0.3 off and the worst 1.2."}, "notes": ["Charges from +1 to −1 were calculated, in a supercell of 96 atoms whose images lie 11.0 Å apart. There, at one mean-value k-point, away from Γ, VASP relaxed nine defect structures with PBEsol, and then, with r²SCAN, the best at each charge that the defect held. A relaxation stops, often at its first step in the second functional, once it is predicted to gain under 4 meV more in the first or 8 meV in the second, and that gain is counted. One that runs out of steps may have up to 50 meV left. The size correction (after Kumagai and Oba) uses a static permittivity of 17.7 to 18.5 by axis.", "Only the nearest neighbours are listed, so longer bonds may be left out.", "A shallow level's depth isn't the hybrid's own, since the model takes its mass and permittivity from the study in r²SCAN.", "The remaining notes are on the crystal's structure and ground state.", "The gap of an oxide of Zn, Cd, In or tetravalent Sn in r²SCAN is often half the real one."], "caution": "Some of these results are doubtful; see the notes after them.", "values": {"host_band_gap_eV": 1.92, "stable_charges": [1, 0], "further_charges_may_be_stable": true, "transition_levels": [{"charges": "+1/0", "above_valence_band_eV": 1.92, "below_conduction_band_eV": 0.0, "kind": "shallow donor"}]}, "structure": {"cell": {"a": 6.327, "b": 6.345, "c": 8.975}, "sites": [["Mg", "4c", 0.25, 0.25, 0.25], ["Cd", "4a", 0, 0, 0], ["Cd", "4d", 0.25, 0.25, 0.75], ["Zn", "4b", 0, 0, 0.5], ["O", "8h", 0, 0.0206, 0.2577], ["O", "8i", 0.2314, 0.25, 0.4894]], "relaxed_in": "r²SCAN", "starting_structure": "a calculated one from the Alexandria database"}, "ground_state": {"method": "r²SCAN", "program": "our DFT code", "energy_above_hull_meV_per_atom": 77, "magnetic_order": "none"}, "notes_on_the_results": {"notes": ["VASP then ran HSE06 on two of the defect's structures and on the perfect cell, with the atoms held. Those are the states that were stable in r²SCAN or might become so, and the hybrid hasn't tested any other charge. The valence-band top is the perfect cell's highest level, moved by r²SCAN's step from its k-point to the true top, and the gap of 1.9 eV is HSE06's by our DFT code.", "As the Fermi level rises through the gap, the defect's charge goes from +1 to 0. (+1/0) is shallow: no deeper state of its electron was found, and a hydrogen-like model with a calculated band mass of 0.21 free-electron masses binds it by under 0.01 eV. No negative state was found to be stable in the gap.", "Counting from the valence-band top, the study from r²SCAN's energies, in the same gap, has (+1/0) shallow, under 0.01 eV from the conduction-band bottom by a hydrogen-like model.", "At a charge of +1, it has 6 O at 1.98 Å, where Mg had 6 O at 2.15 Å.", "In HSE06 some of the charge is in a band at a charge of 0, so that state is left out.", "At a charge of −1 the extra electrons spread widely from each of the search's usual starting structures that settled in PBEsol, whose conduction band lies too low. So three distorted starting structures were relaxed again at a k-point where that band lies 0.98 eV higher. None gave a settled structure with those electrons localised in the gap. A DX centre isn't ruled out.", "These further numbers aren't settled. A state at a charge of 0 isn't counted, since some of the charge is in a band. If it is counted, then by HSE06's own states, at +1 and 0, (+1/0) lies 0.83 eV inside the conduction band. The energy of so spread an electron depends on the cell. At its one k-point, the perfect crystal's lowest empty level lies 1.08 eV above the conduction-band bottom, and the electron gains up to 0.12 eV by exchange with itself."]}, "run_times": {"this_property": ["Our DFT code, r²SCAN single point (16 atoms, 4×4×4 k-mesh): 14 s on 4 vCPUs (Intel Xeon Platinum 8488C).", "Our DFT code, HSE06 single point with band energies, 2 runs (16 atoms, 75 k-points): 45 s (bands at 3 k-points) and 59 s (bands at 1 k-point) on 16 vCPUs (AMD EPYC).", "Our DFT code, r²SCAN single point with band energies (16 atoms, 5×5×5 k-mesh, bands at 4 k-points): 6 s on 16 vCPUs (AMD EPYC).", "Our DFT code, r²SCAN DFPT Γ-point phonons, permittivity and Born charges with their ground state (16 atoms, 5×5×5 k-mesh, 7×7×7 k-mesh for the density and further k-points of its own for the field's response): 96 s on 16 vCPUs (AMD EPYC).", "pydefect, finite-size charge corrections, 9 runs: 2 to 3 s each on 4 vCPUs, summing to 19 s.", "Its runs, timed or not, include those on the perfect crystal, and the semilocal search for the defect's structures."]}}